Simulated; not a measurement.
{"formula": "Pd5Cu7", "space_group": "C2/m", "property": "optical response and colour of a metal", "method": {"name": "r²SCAN", "program": "dft", "known_error": "In our tests on 21 metals, its reflectance near 633 nm missed the measured one by 4 percentage points in the median, but by 19 to 28 in copper, TiN and AuAl₂, and in an earlier test by 38 in VN."}, "notes": ["The spectrum is that of independent particles, without local fields or spin–orbit coupling. The free electrons' damping isn't calculated, but taken as 0.1 eV. The transitions between bands are smeared by 0.1 eV, and their lifetimes, which would smooth peaks and dips, are left out.", "A reflectance is a flat surface's at normal incidence, and the colour is that of its mirror reflection in daylight. They and ε are means over polarisations. The film is free-standing and has that mean ε, and the sunlight is AM1.5G. The sphere is far smaller than the wavelength, and a value for a range is a mean over photon energy.", "r²SCAN puts the filled d bands of Cu too high, so any transitions from them begin too low, in a true metal by some tenths of an eV.", "The lowest plasmon is taken as the first energy at which ε₁ rises through zero with an ε₂ under 2, or under 5 if that zero is sharp."], "structure": {"cell": {"a": 11.127, "b": 3.714, "c": 8.398, "beta": 115.91}, "sites": [["Pd", "2a", 0, 0, 0], ["Pd", "4i", 0.1565, 0, 0.4933], ["Pd", "4i", 0.2544, 0, 0.2435], ["Cu", "2d", 0, 0.5, 0.5], ["Cu", "4i", 0.0838, 0, 0.7558], ["Cu", "4i", 0.3332, 0, 0.9999], ["Cu", "4i", 0.4204, 0, 0.7523]], "relaxed_in": "r²SCAN", "starting_structure": "a calculated one from the Alexandria database"}, "values": {"unscreened_plasma_energy_of_free_electrons_eV": 5.73, "least_unscreened_plasma_energy_over_polarisations_eV": 5.4, "polarisation_of_plasmon_and_onset": "in the direction in which the crystal conducts best", "lowest_plasmon_eV": null, "interband_onset_eV": null, "reflectance_percent": {"450 nm": 54, "550 nm": 61, "633 nm": 64, "650 nm": 65}, "permittivity_at_633_nm": {"ε1": -9.5, "ε2": 17}, "interband_ε2": {"0.5 eV": 51, "0.75 eV": 31, "1 eV": 31, "1.25 eV": 28, "1.5 eV": 23, "2 eV": 16, "3 eV": 10, "5 eV": 6.0}, "plasmonic_quality_−ε1/ε2_at_633_nm": 0.55, "colour_CIELAB": {"L*": 82, "a*": 1, "b*": 6, "C*": 6}, "sunlight_absorbed_by_an_opaque_piece_percent": 33, "daylight_through_a_10_nm_film_percent": 28, "width_of_hyperbolic_range_eV": 0.0, "absorption_of_a_small_sphere_in_water_um2_per_um3": {"400 to 700 nm": 20, "700 to 1350 nm": 4.7}, "mean_interband_ε2_from_800_to_2500_nm": 31}, "ground_state": {"method": "r²SCAN", "program": "dft", "energy_above_hull_meV_per_atom": 20, "magnetic_order": "none"}, "notes_on_the_results": {"notes": ["The free electrons' plasma energy is 5.73 eV (6.1 at 18° from a, 5.7 along b and 5.4 at 44° from c). The plasmon is given for light polarised in the direction in which the crystal conducts best. That polarisation's ε₁ first rises through zero at 7.48 eV, but with an ε₂ of 2.4 that is too damped to count as a plasmon. With such a loss a zero counts only if its width is under a fifth of its energy, and this one's width is 5.17 eV. That polarisation has no plasmon up to 24 eV.", "For light polarised in the direction in which the crystal conducts best, the ε₂ of the transitions between bands is already over 1 at 0.3 eV, the lowest energy that is looked at, so no onset is given.", "At 633 nm, depending on the polarisation, the reflectance runs from 63 to 65%, a contrast of 2 points.", "The absorption of a small sphere of it in water has no strong, clear peak between 0.5 and 5 eV, but rises to 75 μm² per μm³ by 5 eV. The sphere's plasmon needs ε₁ near −3.5 and a small ε₂."]}, "run_times": {"this_property": ["r²SCAN single point with independent-particle optics (12 atoms, 432 k-points, 189 bands, k·p interpolation between the k-points): 1.8 min on 16 vCPUs (AMD EPYC)."]}}